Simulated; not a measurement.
{"formula": "Y6In2C", "space_group": "Fm-3m", "property": "plasma frequency and Fermi velocity", "method": {"name": "r²SCAN", "program": "The DFT code and BoltzTraP2 26.3.1", "known_error": "In our tests on 28 metals, its plasma frequencies missed the measured ones by 13% in the median and were mostly too high, most of all in the magnets Fe and FeSn, at 1.7 and 2.6 times the measured."}, "notes": ["BoltzTraP2 interpolated the bands from 45 irreducible k-points. The sums over the Fermi surface are at 300 K, without spin–orbit coupling. The plasma frequency is Drude's, unscreened. All electrons are taken to have one mean free path λ, which isn't calculated. Correlations that make electrons heavier are left out.", "These are the figures of the magnetic order that is given, and can change much with that order."], "caution": "The crystal's structure or ground state is in some doubt; see the notes after the results.", "values": {"plasma_frequency_eV": 2.11, "rms_fermi_velocity_1e5_m_per_s": 2.96, "resistivity_times_mean_free_path_1e-16_ohm_m2": 34.0, "spin_polarisation_of_current_percent": 12}, "structure": {"cell": {"a": 9.813}, "sites": [["Y", "24e", 0.2448, 0, 0], ["In", "8c", 0.25, 0.25, 0.25], ["C", "4a", 0, 0, 0]], "relaxed_in": "r²SCAN", "starting_structure": "a calculated one from the Alexandria database"}, "ground_state": {"method": "r²SCAN", "program": "dft", "energy_above_hull_meV_per_atom": 16, "magnetic_order": "ferromagnetic", "kind_of_order_is_decided_in_this_method": false}, "notes_on_the_results": {"notes": ["The mean plasma frequency is 1.58 eV for the majority spin and 1.40 eV for the minority spin, which add in squares. In these sums the two spins have 0.27 and 0.24 states per eV and atom, with root-mean-square velocities of 3.05 and 2.86 × 10⁵ m/s. With one relaxation time, the current's spin polarisation is 12%, in favour of the majority spin.", "The remaining notes are on the crystal's structure and ground state.", "DFT often gives a metal weak moments that the real one lacks, so this one's may not be real."]}, "run_times": {"this_property": ["r²SCAN single point with band energies (9 atoms, 7×7×7 k-mesh, bands at 20 k-points, spin-polarised): 24 s on 4 vCPUs (AMD EPYC).", "r²SCAN single point with band energies, 2 runs (9 atoms, 7×7×7 k-mesh, spin-polarised): 11 s (bands at 45 k-points) and 20 s (bands at 320 k-points) on 16 vCPUs (AMD EPYC).", "BoltzTraP2, band interpolation and Boltzmann transport, 2 runs (9 atoms, 11 bands): 3 s (20 irreducible k-points) and 3 s (45 irreducible k-points) on 4 vCPUs (AMD EPYC).", "Together these used 10 vCPU-minutes."]}}